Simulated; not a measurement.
{"formula": "Y2FeIn3", "space_group": "P6_3/mmc", "property": "orbital make-up of the electronic states", "method": {"name": "r²SCAN, with Löwdin's projections of the states", "program": "our DFT code", "known_error": "In our tests on 61 crystals, our DFT code and VASP agreed within 0.05 eV on a centre and 1 point on a share nine times in ten, but another choice of orbitals often changes a share by 10 to 60% of itself, and typically moves a centre by 0.1 eV, or by 0.3 for an early metal's d and 0.7 for a metal's p."}, "notes": ["Our DFT code projects the states on free atoms' orbitals, made orthogonal by Löwdin's method, and our own script averages over energy, so counts and shares are approximate.", "A shell's centre is the mean energy of the middle 80% of its filled states, over all its element's atoms, and its marks are the means around their 10% and 90% points. Its count includes its share of the bonds, so a formally empty shell has one too.", "Energies are from the Fermi level, and states are counted down to −12 eV, or −17 for Y 4d, In 5s and In 5p. A shell may have gaps between its marks, so its centre is a mean and needn't be a level. Weight in a distant band can pull a mark far out, and the centre too.", "Densities of states are of both spins, and are converged to about 5%, except beside narrow peaks and in dips. Those at the Fermi level are averaged over about 0.1 eV, so beside a steep edge they take in its tail.", "The rest of the states lies in shells that aren't named, such as most elements' outer s, or in no orbital, as between the atoms. Most metals' empty p shells aren't projected on, so their neighbours' counts and shares take in part of that weight.", "The d shell of Y is wide enough to take in part of the neighbours' states, so its weight in the filled states and at the Fermi level can be too high.", "These states are calculated without spin–orbit coupling, which would split In 5p.", "The remaining notes are on the crystal's structure and ground state.", "r²SCAN puts the magnetic metals Cr, Fe and Co too low in energy beside many of their compounds, so one that has been made can seem unstable, most of all where that element is among its competing phases.", "r²SCAN can give a metal moments that are too large, or that the real one lacks, and can choose the wrong order."], "caution": "The crystal's structure or ground state is in some doubt; see the notes after the results.", "values": {"filled_shells": {"Y 4d": {"electrons_per_atom": 2.1, "centre_eV": -1.78, "lower_mark_eV": -5.5, "upper_mark_eV": -0.3}, "Fe 3d": {"electrons_per_atom": 6.6, "centre_eV": -2.79, "lower_mark_eV": -4.0, "upper_mark_eV": -0.6}, "In 5s": {"electrons_per_atom": 1.1, "centre_eV": -6.09, "lower_mark_eV": -8.7, "upper_mark_eV": -2.2}, "In 5p": {"electrons_per_atom": 2.4, "centre_eV": -2.91, "lower_mark_eV": -6.9, "upper_mark_eV": -0.7}}, "states_at_the_fermi_level_per_eV_per_atom": 0.56, "mean_states_per_eV_per_atom_in_ranges_from_the_fermi_level": {"−1.5 to 0 eV": 0.72, "−0.3 to 0 eV": 0.57, "0 to 0.3 eV": 0.67, "0 to 1.5 eV": 0.76}, "shares_at_the_fermi_level_percent": {"Y 4d": 52, "Fe 3d": 19, "In 5p": 17, "In 5s": 4, "the rest": 8}, "states_at_the_fermi_level_per_eV_per_atom_of_its_element": {"Y 4d": 0.88, "Fe 3d": 0.64, "In 5s": 0.04, "In 5p": 0.19}}, "structure": {"cell": {"a": 5.933, "c": 9.068}, "sites": [["Y", "4f", "1/3", "2/3", 0.0584], ["Fe", "2a", 0, 0, 0], ["In", "6h", 0.8335, 0.667, 0.25]], "relaxed_in": "r²SCAN", "starting_structure": "a guess, made by putting other elements into a known structure and scaling its cell"}, "ground_state": {"method": "r²SCAN", "program": "our DFT code", "energy_above_hull_meV_per_atom": 163, "magnetic_order": "antiferromagnetic"}, "notes_on_the_results": {"notes": ["Within 1.5 eV of the Fermi level the density of states, per eV and atom and averaged over about 0.1 eV, is highest (1.28) at +1.10 eV. It stays above half of that from +0.83 to +1.33 eV. Within 1.5 eV of the Fermi level it is lowest (0.40) at the upper end of that range.", "The remaining notes are on the crystal's structure and ground state.", "A non-collinear magnetic order, of which none was calculated, is likely to be lower."]}, "run_times": {"this_property": ["Our DFT code, r²SCAN single point with density of states (24 atoms, 96 k-points, 616-point k-mesh for the density of states, spin-polarised): 6.3 min on 16 vCPUs (AMD EPYC)."]}}